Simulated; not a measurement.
{"title": "Cl• breaking the Si–Si back bond of (*Si)₂SiF₂, on Si(111), with one F on each top Si atom (after 1 F₂)", "sort": "a radical's attack on a back bond", "process": "chemical etching, by neutral molecules or atoms in a vacuum, with no ions, light or solvent", "equation": "(*Si)₂SiF₂ + Cl(g) → (*Si)SiClF₂ + *Si•", "notation": "A star marks an atom that is bound to the rest of the solid, a dot a dangling bond, and (g) one molecule or atom in the gas.", "surface": "Si(111), with one F on each top Si atom. The surface had already been through (*Si)₃SiF + F₂(g) → (*Si)₂SiF₂ + *SiF. Each earlier step gave the lowest such product that a search found, whatever its barrier.", "molecules": ["Cl, chlorine atom"], "series": [{"series": "A radical breaks one of a surface atom's bonds (the surface: Si(111), with one F on each top Si atom; the site: 1; the bond: to *Si (a back bond); the atom's end groups: F₂; the atom's bonds to the solid: 2; the atom that the radical attacks: the reacting one; the earlier steps: 1 × F₂)", "what_changes": "the etchant", "here": "Cl"}, {"series": "A radical breaks one of a surface atom's bonds (the etchant: Cl; the atom's end groups: F₂; the atom's bonds to the solid: 2; the atom that the radical attacks: the reacting one; the earlier steps: 1 × F₂; the kind of bond: one to the solid)", "what_changes": "the surface and its site", "here": "Si(111), with one F on each top Si atom; site 1; (*Si)₂SiF₂; bond to *Si (a back bond)"}, {"series": "A radical breaks one of a surface atom's bonds (the etchant: Cl; the surface: Si(111), with one F on each top Si atom; the site: 1; the atom's end groups at first: F; the atom that the radical attacks: the reacting one; the kind of bond: one to the solid; the earlier steps' gas: F₂)", "what_changes": "the number of earlier steps on that atom", "here": "1, (*Si)₂SiF₂, bond to *Si (a back bond)"}], "method": {"slab": "The slab was cut from the bulk crystal, with 3 bilayers and an H-capped back. The lowest bilayer and its H are held. For this record DFT relaxed all but the 27 held atoms of the slab's 74 (Si₅₄H₉F₁₁), in a periodic cell of 11.53 by 11.53 Å at 120° (1.15 nm²) that is 25 Å high.", "dft": "Plane-wave PAW DFT, with a cutoff of 570 eV (around which the plane waves fade out), a 2×2 mesh of k-points shifted from Γ by 0.5 and 0.5 of a step, Gaussian smearing of 0.01 eV and a dipole correction. Each gas is one molecule in a box, at the same cutoff. Structures were converged on r²SCAN+rVV10's own forces, to 0.03 eV/Å unless a doubt says otherwise, by our optimiser, in which a learned potential only chooses the next point. Each energy is then a single point with a search for lower electronic states, magnetic ones included. The values in HSE06-D3(BJ), rev-vdW-DF2 and RPBE are such single points on r²SCAN+rVV10's structures, and not those methods' own minima or saddles. RPBE has no dispersion term, so can put a state that dispersion binds, as it does a large adsorbed molecule, far too high.", "search": "Paths were searched with the potential PET-MAD (PET-MAD-S 1.6, learned from r²SCAN without spin), with D3(BJ) added. From 2 choices of reacting atoms it relaxed 97 poses with the bonds half made, tried to climb from 3 of them to saddles, and drove the bonds from 10 other starts, and found 11 paths, repeats included. The lowest paths, if any, were then tried in DFT. A lower path, or another reaction altogether, may exist. Any barrier between the gas and the path's start wasn't searched for in DFT. Beside those counts, a second search from 23 new starts, with another learned potential, offered DFT one further path. Paths that begin after some other reaction were refused. The lowest product was also sought by a second search, from new starts. Products with no other broken bond were also sought from every side of the bond. DFT's best path from those searches strayed from the named mechanism, with its top at -1.40 eV from the reactants apart in r²SCAN+rVV10. In a further try DFT led the etchant to the bond along 5 open lines, which PET-MAD had helped to choose. On a line, one of the etchant's atoms was held near points 0.2 Å apart while the rest relaxed roughly, and was then let go. Saddles were sought freely from the humps of any line that ended as asked. Of 5 starts, 5 gave the step's new bonds with no other change, and none took the etchant to another atom or bond. The path that is given came from that try.", "clusters": "A value “on a cluster” is the slab's in HSE06-D3(BJ), plus the named method's less HSE06-D3(BJ)'s on H15ClF3Si7, which is cut from each structure around the reacting atoms, with H on its 15 cut bonds. A gas is its own cluster. Those runs are the DFT code's, all-electron and scalar-relativistic, with the functionals in x2c-TZVPPall with added diffuse functions, and with no counterpoise correction. CCSD(T) is on restricted Hartree–Fock orbitals, with a frozen core and frozen natural orbitals, in x2c-TZVPPall, and MP2 adds the step to x2c-QZVPPall with diffuse functions, without extrapolating. Whatever the cluster leaves out, such as most of a molecule's binding by dispersion, stays the hybrid's. As a test of the cut, the change from r²SCAN+rVV10 to HSE06-D3(BJ) in the reaction energy differs by 0.01 eV between cluster and slab, or 0% of that value.", "zero_point_terms": "They are harmonic, from the vibrations of 10 atoms at and around the reacting bonds, with all the others held.", "warnings": "The optimiser's points go through the program's interface for dynamics, which can warn of a trajectory's energy whenever the search jumps to an unrelated structure. A real change of electronic state at a given structure shows against its single point, and is then listed as a doubt."}, "known_errors": ["For five abstractions of H from silanes and germane by H or Br atoms in the gas, whose measured activation energies are 0.03 to 0.22 eV, r²SCAN+rVV10 and HSE06-D3(BJ) gave no barrier, and CCSD(T) on r²SCAN+rVV10's paths was 67% too low, so all missed our mark. The highest step of one atom's removal didn't predict the measured activation energies of eight whole etches of Si and SiO₂, and missed our mark. Three of those, all by halogens or their atoms, had a stage for which no path to a stable product was found, and the other five were off by 0.8 eV on average (about 80%).", "In a random 44 steps with a whole barrier, a harder search from another seed moved that by a mean 0.04 eV (3%), and lowered no highest saddle by over 0.05 eV, but in two it found only a barrier 0.3 or 0.5 eV (5 or 48%) higher. Of eight with a partial or stray path, it lowered one by 1.05 eV (75% of those barriers' mean). Of 11 with no barrier, it gave a saddle in one. ", "Energies are electronic ones, extrapolated to no smearing, with no zero-point, thermal or entropy terms and no spin–orbit coupling. They hold for this slab and coverage, and the slab's size wasn't varied for this case.", "A surface that earlier steps prepared may not be in its lowest form. "], "doubts": ["Semilocal DFT spreads an unpaired electron too widely, which usually lowers a radical's barriers, and can remove them.", "Spin–orbit coupling is left out. It lowers a free halogen atom more than a bound one, so energies from the gas are too low, slightly for Cl and most for I.", "The full, ordered layer is an idealised ending.", "In the surface before the step F74 lies 1.7 Å under Si46, where it may not get directly from the gas.", "Some of these results are doubtful; see the notes after them."], "reacting_bonds": {"mechanism_searched": "The radical binds to the reacting Si atom, and the bond parts. An attack on the bond's other atom is another step.", "site_and_mechanism": "directly", "bonds_to_form": ["Si46–Cl75"], "bonds_to_break": ["Si46–Si45"]}, "outcome": "No barrier was found along this path. DFT followed it to the reacted state. It starts 0.11 eV below the reactants apart, with the gas's nearest atom 3.4 Å from one of the surface's. The etchant was led in along one line, and was let go 2.6 Å from the atom at which it was aimed. From any point to a later one the energy rose by no more than 0.01 eV. A free etchant may well be drawn to another atom first.", "values": [{"quantity": "barrier from the path's start to its end", "definition": "No saddle was found, in r²SCAN+rVV10. The other methods didn't test that.", "eV": {"r²SCAN+rVV10": 0.0}}, {"quantity": "reaction energy", "definition": "The energy of the path's end less that of the reactants apart. It's negative where the step releases energy. The product is the minimum in which this path ends, and may not be the lowest.", "eV": {"r²SCAN+rVV10": -2.39, "CCSD(T) on a cluster": -2.15, "HSE06-D3(BJ)": -2.26, "rev-vdW-DF2": -2.27, "RPBE": -1.96, "ωB97M-V on a cluster": -2.26}, "agreement": "The slab's 3 methods with dispersion agree on the sign, and span 0.13 eV, or 5% of r²SCAN+rVV10's value. RPBE, without dispersion, has the same sign as r²SCAN+rVV10.", "zero_point_term_to_add_eV": {"r²SCAN+rVV10": 0.03}}], "notes": ["A separate search over sites and conformers found no product of this equation alone that lies more than 0.05 eV below this path's."], "states": {"about": "All of these are r²SCAN+rVV10's, unless a key names another method. An atom's number is its place in the cell, and a bonded neighbour is any atom within about 1.3 times the sum of the covalent radii, which at a saddle can be a mere contact. Energies count from the surface before the step, with any arriving gas far away. Bader's charges are left out where their basins were doubtful, and on a slab with covalent bonds between like atoms, where their signs can mislead. Löwdin's are on another scale, and are too positive by the electrons that their orbitals miss, as their mean shows. Atoms' moments are Hirshfeld's. A slab's gap and edges are those of the whole thin slab at its k-points, surface states and underside included, so they aren't the material's own. Those points omit Γ, so they can overstate even the slab's gap, and serve only to compare states. The dipole is the whole cell's, and is positive where its positive end is on top.", "in_order": [{"state": "the surface before the step", "is": "a minimum", "lengths_Å": {"Si46–Si45": 2.36}, "bonded_neighbours_Å": {"Si45": "Si48 2.33, Si54 2.34, Si46 2.36, Si30 2.40", "Si46": "F64 1.60, F73 1.60, F74 2.25, Si37 2.36, Si45 2.36"}, "loewdin_charges_e": {"Si45": -0.13, "Si46": 1.27, "mean of all atoms": 0.05}, "gap_eV": {"r²SCAN+rVV10": 1.25, "HSE06-D3(BJ)": 1.7}, "band_edges_from_the_vacuum_eV": {"r²SCAN+rVV10": {"highest_filled": -6.83, "lowest_empty": -5.57}, "HSE06-D3(BJ)": {"highest_filled": -7.22, "lowest_empty": -5.52}}, "dipole_e_Å": -1.23}, {"state": "the arriving gas", "is": "an atom of Cl", "bonded_neighbours_Å": {"Cl75": "none"}, "loewdin_charges_e": {"Cl75": 0.01, "mean of all atoms": 0.01}, "moments_muB": {"molecule": 1.0, "Cl75": 1.0}}, {"state": "the path's start", "is": "no minimum, but the outer end of the line along which the etchant was led", "energy_eV": -0.11, "lengths_Å": {"Si46–Cl75": 4.34, "Si46–Si45": 2.36}}, {"state": "the path's end", "is": "a minimum", "energy_eV": -2.39, "lengths_Å": {"Si46–Cl75": 2.02, "Si46–Si45": 3.8}, "bonded_neighbours_Å": {"Si45": "Si30 2.31, Si54 2.31, Si48 2.31", "Si46": "F64 1.59, F73 1.59, Cl75 2.02, Si37 2.38", "Cl75": "Si46 2.02"}, "loewdin_charges_e": {"Si45": -0.01, "Si46": 1.44, "Cl75": -0.16, "mean of all atoms": 0.05}, "moments_muB": {"cell": 1.0, "Si45": 0.5}, "gap_eV": {"r²SCAN+rVV10": 0.81, "HSE06-D3(BJ)": 1.16}, "dipole_e_Å": -1.1}]}, "structures": {"about": "Positions in Å of the reacting groups and the atoms that hold them, with the vacuum along +z. The minima and saddles are r²SCAN+rVV10's. The slab is periodic in its plane, so two bonded atoms may be printed a cell apart.", "the path's start": "Si30 3.86 2.25 11.51; Si37 5.94 5.48 13.91; Si45 3.99 2.11 13.90; Si46 4.51 4.06 15.12; Si48 5.91 0.95 14.55; Si54 2.01 1.05 14.58; F64 5.40 3.52 16.33; F73 3.28 4.76 15.88; F74 3.23 4.79 13.42; Cl75 5.51 5.67 19.03", "the path's end": "Si30 3.85 2.22 11.38; Si37 5.93 5.55 14.09; Si45 3.94 2.08 13.69; Si46 4.71 4.96 16.05; Si48 5.87 1.10 14.51; Si54 2.01 1.16 14.53; F64 4.17 3.48 16.19; F73 3.43 5.90 16.24; F74 3.18 4.72 13.94; Cl75 5.89 5.30 17.64"}, "notes_on_the_results": {"doubts": ["The program warned of the electronic state or energy of the path's end (changed spin)."]}, "run_times": ["search for the lowest product with the learned potential PET-MAD and D3(BJ), 2 runs (74 to 75 atoms): 268 to 275 s each on 16 vCPUs (AMD EPYC).", "r²SCAN+rVV10 relaxation, with the learned potential PET-MAD choosing the steps, 12 runs (72 to 75 atoms): 29 to 1,180 s each on 16 vCPUs (AMD EPYC, Intel Xeon).", "r²SCAN+rVV10 single point, with a search for lower electronic states, 17 runs (72 to 75 atoms): 42 to 1,116 s each on 16 vCPUs (AMD EPYC, AMD EPYC 9755, Intel Xeon, Intel Xeon 6975P-C).", "r²SCAN+rVV10 relaxation of a molecule in the DFT code, with the learned potential PET-MAD choosing the steps, 2 runs (1 to 2 atoms): 16 to 77 s each on 8 vCPUs (AMD EPYC).", "r²SCAN+rVV10 single point of a molecule in the DFT code, with a search for lower electronic states, 2 runs (1 to 2 atoms): 18 to 131 s each on 8 vCPUs (AMD EPYC).", "relaxations with the learned potential PET-MAD and D3(BJ) (74 atoms): 139 s on 8 vCPUs (AMD EPYC).", "search for the step's paths with the learned potential PET-MAD and D3(BJ) (75 atoms): 443 s on 16 vCPUs (AMD EPYC).", "starts for a second search with the learned potential PET-MAD and D3(BJ) (75 atoms): 254 s on 8 vCPUs (AMD EPYC).", "searches for saddles and their ends with a learned potential, and not DFT (75 atoms): 33 s on one shared H100.", "single points on a second search's paths with the learned potential PET-MAD and D3(BJ) (75 atoms): 34 s on 4 vCPUs (AMD EPYC).", "r²SCAN+rVV10 search for saddles and their ends in the DFT code, with the learned potential PET-MAD choosing the steps (75 atoms): 2,567 s on 16 vCPUs (AMD EPYC).", "first guesses at the step's saddles with the learned potential PET-MAD and D3(BJ) (75 atoms): 280 s on 16 vCPUs (AMD EPYC).", "relaxations with a learned potential, and not DFT (75 atoms): 28 s on one shared H100.", "checks of the proposed structures with the learned potential PET-MAD and D3(BJ) (75 atoms): 22 s on 8 vCPUs (Intel Xeon).", "rev-vdW-DF2 single point, with a search for lower electronic states, 3 runs (74 to 75 atoms): 36 to 149 s each on 16 vCPUs (AMD EPYC, AMD EPYC 9755).", "RPBE single point, with a search for lower electronic states, 3 runs (74 to 75 atoms): 26 to 429 s each on 16 vCPUs (AMD EPYC, Intel Xeon, Intel Xeon 6975P-C).", "HSE06-D3(BJ) single point, with a search for lower electronic states, 2 runs (75 atoms): 17 to 19 s each on one H100.", "rev-vdW-DF2 single point of a molecule in the DFT code, with a search for lower electronic states (1 atoms): 84 s on 8 vCPUs (AMD EPYC).", "RPBE single point of a molecule in the DFT code, with a search for lower electronic states (1 atoms): 26 s on 8 vCPUs (AMD EPYC).", "HSE06-D3(BJ) single point of a molecule in the DFT code, with a search for lower electronic states (1 atoms): 34 s on 8 vCPUs (AMD EPYC).", "HSE06-D3(BJ) single point, with a search for lower electronic states (74 atoms): 16 s on one H200.", "rev-vdW-DF2 single points on 3 structures in the DFT code, with a search for lower electronic states (75 atoms): 394 s on 16 vCPUs (Intel Xeon).", "RPBE single points on 3 structures in the DFT code, with a search for lower electronic states (75 atoms): 344 s on 16 vCPUs (Intel Xeon).", "HSE06-D3(BJ) single points on 3 structures in the DFT code, with a search for lower electronic states (75 atoms): 49 s on one H100.", "r²SCAN+rVV10 force constants by finite differences in the DFT code, 5 runs (74 to 75 atoms): 334 to 1,978 s each on 16 vCPUs (AMD EPYC, AMD EPYC 9755, Intel Xeon).", "r²SCAN+rVV10 force constants by finite differences in the DFT code (1 atoms): 99 s on 8 vCPUs (AMD EPYC).", "search for open lines to the bond with the learned potential PET-MAD and D3(BJ) (75 atoms): 737 s on 16 vCPUs (AMD EPYC).", "r²SCAN+rVV10 search for a direct attack in the DFT code, with the learned potential PET-MAD choosing the steps, 5 runs (75 atoms): 1,332 to 9,864 s each on 16 vCPUs (AMD EPYC, Intel Xeon).", "search for an intact product with the learned potential PET-MAD and D3(BJ) (75 atoms): 306 s on 16 vCPUs (AMD EPYC).", "single points of a molecule or a capped cluster in HSE06-D3(BJ), ωB97M-V, r²SCAN+rVV10, in a triple-zeta basis, in the DFT code, 3 runs (1 to 26 atoms): 4 to 130 s each on 8 vCPUs (AMD EPYC, Intel Xeon).", "CCSD(T) of a molecule or a capped cluster in a triple-zeta basis, with MP2 in a quadruple-zeta one, in the DFT code, 2 runs (25 to 26 atoms): 81 to 530 s each on 32 vCPUs (AMD EPYC, Intel Xeon).", "CCSD(T) of a molecule or a capped cluster in a triple-zeta basis, with MP2 in a quadruple-zeta one, in the DFT code (1 atoms): 3 s on 8 vCPUs (AMD EPYC)."]}